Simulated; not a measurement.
{"formula": "Sc3CAs", "space_group": "Cmcm", "property": "relaxed structure and formation energy", "method": {"name": "r²SCAN", "program": "dft", "known_error": "On compounds other than oxides and halides in our tests, it missed measured formation enthalpies by 0.06 eV per atom and volumes by 1.6% on average. Its competing phases and elements may have used any of our builds. Put on one zero, their energies agreed within 0.13 meV per atom in nine of ten, but about one magnetic run in fifty ended in another state."}, "notes": ["A learned potential took the relaxation's first steps, and DFT finished it. No distortion of lower symmetry was looked for, except any that an order of spins or orbitals brings, so the crystal may be unstable against one.", "The hull is built from a list of measured and predicted phases of these elements, in the same method. Most of those were relaxed by a learned potential and then loosely by DFT, which in a few left the potential's cell as it was.", "In our tests the cohesive energies of 22 transition metals missed by 0.4 eV per atom on average, and a compound carries its elements' errors in proportion.", "The states at the Fermi level are averaged over about 0.1 eV.", "A label such as Sc1 counts that element's sites, in the structure's order.", "Our list of phases has no other structure of this formula, so none was compared."], "caution": "Some of these results are doubtful; see the notes after them.", "values": {"formation_energy_eV_per_atom": -1.023, "energy_above_hull_meV_per_atom": 0, "cohesive_energy_eV_per_atom": 5.54, "band_gap_eV": 0.0, "states_at_fermi_level_per_eV_per_atom": 0.52, "unenhanced_sommerfeld_coefficient_mJ_per_K2_per_mol_of_atoms": 1.23, "density_g_per_cm3": 4.25, "volume_Å3_per_atom": 17.31, "magnetic_order": "antiferromagnetic", "kind_of_order_is_decided_in_this_method": true, "net_moment_μB_per_formula_unit": 0.0, "dimensions_of_bonding": 3, "is_polar": false, "nearest_neighbours_Å": {"Sc–C": 2.27, "Sc–As": 2.75}, "neighbours": {"Sc1": "2 C at 2.27 Å (145° apart), 2 As at 2.75 Å and 10 Sc (4 at 3.23, 4 at 3.26 and 2 at 3.55 Å) [1 more As at 3.55 Å]", "Sc2": "2 C at 2.33 Å (99° apart), 3 As (2 at 2.84 and 1 at 2.96 Å) and 10 Sc at 3.01 to 3.55 Å", "C": "6 Sc (2 at 2.27 and 4 at 2.33 Å)", "As": "8 Sc (2 at 2.75, 4 at 2.84 and 2 at 2.96 Å)"}, "lowest_mixture_of_other_formulas": [{"formula": "Sc4C2As", "space_group": "Cmcm", "share_of_atoms": 0.467, "formation_energy_eV_per_atom": -0.945, "structure_is_from": "OQMD"}, {"formula": "Sc3As2", "space_group": "Pnma", "share_of_atoms": 0.333, "formation_energy_eV_per_atom": -1.324, "structure_is_from": "the Materials Project"}, {"formula": "Sc2C", "space_group": "R-3m", "share_of_atoms": 0.2, "formation_energy_eV_per_atom": -0.579, "structure_is_by_analogy": true}], "energy_above_that_mixture_meV_per_atom": -25}, "structure": {"cell": {"a": 3.55, "b": 11.287, "c": 8.64}, "sites": [["Sc", "4c", 0, 0.0607, 0.25], ["Sc", "8f", 0, 0.3734, 0.0549], ["C", "4a", 0, 0, 0], ["As", "4c", 0, 0.7464, 0.25]], "relaxed_in": "r²SCAN", "before_relaxation": {"source": "a calculated one from the Open Quantum Materials Database", "space_group": "Cmcm", "cell": {"a": 3.559, "b": 11.249, "c": 8.686}, "sites": [["Sc", "4c", 0, 0.0599, 0.25], ["Sc", "8f", 0, 0.373, 0.0523], ["C", "4a", 0, 0, 0], ["As", "4c", 0, 0.7485, 0.25]]}}, "notes_on_the_results": {"notes": ["Through its 2 C and 2 As, Sc1 shares edges with 6 Sc, and corners with 12 Sc (Sc–C/As–Sc 81 to 180°). Through its 2 C and 3 As, Sc2 shares edges with 9 Sc, and corners with 13 Sc (Sc–C/As–Sc 89 to 180°).", "The formation energy is relative to hcp Sc (ferromagnetic in r²SCAN, unlike the real metal; the moments lower that metal by about 40 meV per Sc atom), graphite and black As (not its usual form).", "The relaxed crystal is itself among the listed phases, one from OQMD.", "Only some starts reach its moments, and DFT often gives such a metal moments that the real one lacks, so this one's may not be real."]}, "run_times": {"relaxation_and_ground_state": ["The learned potential PET-MAD, first guess at the structure, which DFT may not use (10 atoms): 15 s on 4 vCPUs (AMD EPYC).", "r²SCAN single point, 7 runs: from 9 s (10 atoms, 192 k-points, light settings) to 60 s (10 atoms, 576 k-points, spin-polarised) on 4 vCPUs, summing to 3.9 min.", "r²SCAN single point, 3 runs (spin-polarised, light settings): from 3 s (10 atoms, 192 k-points) to 4 s (20 atoms, 96 k-points) on one H100 GPU, summing to 10 s.", "r²SCAN single point (20 atoms, 96 k-points, spin-polarised, light settings): 25 s on 16 vCPUs (AMD EPYC).", "r²SCAN relaxation, 3 runs (5 steps): from 23 s (10 atoms, 288 k-points) to 87 s (10 atoms, 288 k-points, spin-polarised) on 4 vCPUs, summing to 2.6 min.", "r²SCAN single point (10 atoms, 192 k-points, spin-polarised, light settings): 2.4 min on 4 vCPUs (Intel Xeon 6975P-C).", "r²SCAN single point with band energies (20 atoms, 240 k-points, bands at 144 k-points, spin-polarised): 41 s on 16 vCPUs (AMD EPYC).", "Together these used 54 vCPU-minutes and 10 s of an H100."]}}